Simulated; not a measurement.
{"formula": "LiPd2S3", "space_group": "R-3m", "property": "band gap", "method": {"name": "HSE06, without phonons or spin–orbit coupling, but for the values that name the coupling", "program": "dft", "known_error": "In our tests on nine compounds of Pd, Pt or Ir without moments, none an oxide, fluoride or chloride, HSE06 missed the measured gap by 0.3 eV on average, either way."}, "notes": ["Coordinates of k are in the reciprocal axes of the conventional cell."], "structure": {"cell": {"a": 6.904, "c": 16.311}, "sites": [["Li", "6c", 0, 0, 0.1795], ["Pd", "3a", 0, 0, 0], ["Pd", "9e", 0.5, 0, 0], ["S", "18h", 0.1641, 0.8359, 0.5901]], "relaxed_in": "r²SCAN+rVV10", "starting_structure": "a guess, made by putting other elements into a structure that a learned potential had relaxed, and scaling its cell"}, "values": {"band_gap_eV": 1.2, "gap_type": "direct", "valence_top_at": "zone-boundary point k = (0, 0.5, 1)", "conduction_bottom_at": "zone-boundary point k = (0, 0.5, 1)", "least_direct_gap_eV": 1.2, "band_gap_with_spin_orbit_eV": 1.19}, "ground_state": {"method": "r²SCAN+rVV10", "program": "dft", "energy_above_hull_meV_per_atom": 122, "band_gap_eV": 0.63, "magnetic_order": "none"}, "notes_on_the_results": {"notes": ["The gap with spin–orbit coupling is HSE06's, less the 0.01 eV that the coupling takes from the gap in r²SCAN on this structure."]}, "run_times": {"this_property": ["HSE06 single point (12 atoms, 4×4×4 k-mesh): 19 s on 16 vCPUs (Intel Xeon).", "r²SCAN single point, 2 runs (12 atoms): 10 s (50 k-points) and 20 s (6×6×6 k-mesh) on 4 vCPUs (Intel Xeon).", "r²SCAN single point with band energies, 2 runs (12 atoms, 5×5×5 k-mesh): 9 s (bands at 6 k-points) and 17 s (bands at 65 k-points) on 4 vCPUs (Intel Xeon).", "r²SCAN+SOC single point with band energies (12 atoms, 4×4×4 k-mesh, with a search for the band edges over many further k-points): 14 s on 16 vCPUs (Intel Xeon).", "Together these used 13 vCPU-minutes.", "Of these, the runs added for a study of the band edges with spin–orbit coupling (methods run: r²SCAN, r²SCAN+SOC) used 7.5 vCPU-minutes.", "A calculation may also rest on runs that weren't added for it."]}}